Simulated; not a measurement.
{"material": "amorphous SiO₂/largely crystalline HfO₂ with an oxide layer of 75% Li and 25% Mo", "family": "dipole layers between amorphous silica and largely crystalline hafnia", "design": {"dopant": "Mo", "codopant": "Li", "share": 75}, "added_cations_1e14_per_cm2": {"Li": 5.44, "Mo": 1.81}, "method": "Learned potentials made this structure. NEP89 quenched the two films, and PET-MAD relaxed them, and then, with every mass set to 25 u, melted the middle of the stack at 5000 K, held it at 3200 K for 4.5 ps, cooled it to 1400 K in 9 ps and then to 100 K, and relaxed it. r²SCAN at 500 eV (PAW, Γ point, dipole correction) then relaxed it for up to 12 steps, towards 0.12 eV/Å. Atoms tagged 0 stayed where the potentials put them, and those tagged 2 moved as one body. The undoped stacks' and crystalline oxides' values were calculated beforehand in the DFT code, with the same PAW files. A threshold shift is the vacuum step of a blank, which is the same stack with a layer of HfO₂, less this stack's.", "check_against_measurements": "This method missed its check: for six elements, differences between mean shifts were 0.32 V off, where 0.25 was allowed and predicting no change gives 0.44. That supports a large change's direction, and not its size. The other quantities are unchecked. No measured shift was compared for Li. No measured shift was compared for Mo.", "limits": "There is no silicon channel, gate metal or fixed charge, and the layer was put at the interface by hand. The potentials have no explicit long-range electrostatics. PET-MAD's energies favour large dipoles more than r²SCAN's do, so it probably exaggerates differences between layers. The slab's free faces can set its gap. The melt's height is fixed by an assumed volume for each oxide, which the added thickness mostly repeats.", "note": "This is one small glass. Its step scatters from glass to glass by 0.6 to 1.2 V, depending on the layer, so only the mean of many is a prediction. A state's shares are as the DFT code divides it among the atoms, and another division would give other shares.", "zero_of_the_shifts": "The blank only adds HfO₂ to HfO₂, which should shift nothing, yet its vacuum step lies 0.26 ± 0.05 V from that of the stack with no layer, for an unknown cause. So the zero of these shifts is unsure by about that much, and those from the blank were mostly more negative than the measured ones.", "threshold_shift_of_all_cells_V": {"mean": -0.818, "standard_error": 0.082, "cells": 128, "mean_from_the_stack_with_no_layer": -0.553}, "r2SCAN": {"vacuum_step_hafnia_less_silica_eV": 0.42, "slab_gap_eV": 2.54, "highest_filled_state_shares": {"O": 0.95, "Si": 0.0, "Hf": 0.05, "Mo": 0.0, "Li": 0.0}, "lowest_empty_state_shares": {"O": 0.38, "Si": 0.0, "Hf": 0.04, "Mo": 0.57, "Li": 0.01}, "threshold_shift_V": -2.42, "largest_force_left_eV_per_angstrom": 0.556, "dopants": {"Li": {"effective_coordination_number": 3.16, "oxygen_bond_angstrom": 1.958, "share_of_its_oxygens_on_Si": 0.26, "share_of_its_oxygens_on_Hf": 0.63}, "Mo": {"effective_coordination_number": 3.94, "oxygen_bond_angstrom": 1.789, "share_of_its_oxygens_on_Si": 0.0, "share_of_its_oxygens_on_Hf": 0.62}}, "Si_O_Si_bridges": 46, "oxygens_on_one_Si": 4, "O_O_bonds": 0}, "HSE06_on_that_structure": {"vacuum_step_hafnia_less_silica_eV": 0.357, "slab_gap_eV": 3.639}, "structure_from_the_learned_potentials": {"cell_angstrom": [10.5, 10.5, 28.0], "elements": "O O O O Si O O Si O O O Si O O Si O O Si O O O O O O O O O O Si O Si O Si O O Si O Si O O O O Si O Si O O Si O O Si Si Si O O Si O O O O O Si Si O Si Si O Si Si Si O O O O O O O O O O O Hf Hf O Hf Hf O O O O O O O O O O O O O Hf O Hf O Hf O O O Hf O O O O Hf O O O O O Hf O Hf O Hf Hf Hf Hf Hf Hf Hf Hf O O O Hf Hf O O Hf O O O Hf O Hf O O Mo Li O O Li Li O O O O Li O Li Mo Li", "tags": "10111101010011110011001101001001100010001001010101010111000000010100100111211111222121211122212122222212121112221111221211211111212212222222111211111111111111111", "positions_angstrom": [[1.015, 1.894, 9.767], [8.316, 8.392, 5.324], [4.864, 4.028, 11.652], [10.441, 2.705, 12.032], [1.232, 2.034, 11.367], [8.768, 4.799, 12.082], [6.318, 6.711, 5.146], [4.078, 2.578, 11.6], [1.421, 1.264, 5.399], [6.567, 0.475, 10.401], [6.534, 1.057, 5.824], [5.37, 5.598, 5.837], [4.574, 9.384, 10.287], [4.427, 5.136, 9.445], [8.871, 8.847, 11.308], [2.495, 2.989, 11.557], [9.181, 1.003, 5.466], [1.27, 0.757, 8.696], [8.519, 10.25, 11.974], [7.924, 2.339, 11.464], [0.269, 9.429, 5.6], [5.67, 9.144, 5.632], [8.295, 7.506, 12.015], [3.003, 7.289, 8.958], [2.613, 5.385, 7.44], [6.674, 5.771, 10.827], [7.86, 4.992, 8.002], [8.038, 2.604, 7.182], [5.106, 5.441, 10.882], [3.978, 0.631, 5.6], [2.709, 4.539, 6.056], [9.136, 6.206, 9.92], [4.155, 8.484, 11.594], [3.137, 3.019, 6.353], [5.168, 0.045, 7.898], [8.206, 8.943, 8.224], [1.367, 9.823, 9.488], [0.126, 0.5, 5.983], [1.202, 4.577, 5.464], [2.591, 0.856, 7.77], [1.431, 3.007, 17.422], [9.595, 8.329, 7.646], [6.825, 8.054, 5.907], [4.579, 9.071, 12.996], [2.78, 1.459, 6.268], [4.313, 1.597, 10.242], [8.992, 4.563, 5.662], [8.191, 6.079, 11.267], [10.44, 6.802, 5.672], [6.686, 0.957, 13.253], [10.389, 5.257, 6.145], [1.333, 9.55, 11.124], [3.793, 6.082, 8.281], [10.484, 8.728, 11.372], [9.41, 3.658, 9.791], [7.342, 0.869, 11.808], [3.939, 5.173, 5.168], [8.042, 10.459, 7.659], [7.034, 8.044, 7.536], [0.086, 0.824, 7.595], [4.993, 6.322, 7.238], [9.786, 8.22, 6.03], [7.77, 4.099, 6.652], [8.286, 8.878, 9.801], [9.235, 4.966, 8.871], [5.143, 0.276, 9.629], [6.305, 4.276, 5.994], [5.329, 0.082, 6.275], [9.12, 3.375, 11.374], [7.97, 1.132, 6.547], [10.423, 5.112, 7.779], [2.48, 8.501, 11.536], [4.278, 1.837, 13.001], [2.273, 5.381, 18.335], [5.726, 7.055, 22.8], [9.954, 7.087, 19.28], [4.582, 3.601, 19.263], [9.926, 3.55, 19.139], [4.499, 0.088, 19.118], [1.311, 0.226, 17.614], [8.489, 1.804, 21.038], [1.769, 8.801, 22.427], [4.355, 0.052, 21.327], [9.151, 8.731, 16.996], [9.602, 3.554, 21.327], [5.95, 5.284, 18.772], [5.767, 5.298, 20.844], [1.83, 4.729, 15.329], [9.146, 1.549, 17.037], [4.529, 7.015, 19.253], [8.168, 7.05, 22.853], [2.916, 0.051, 22.851], [3.24, 5.302, 21.039], [6.698, 3.655, 14.472], [0.475, 7.054, 22.799], [0.66, 7.115, 17.131], [5.726, 3.551, 22.802], [0.518, 8.8, 20.842], [2.916, 3.551, 22.854], [1.768, 5.301, 22.426], [8.167, 0.051, 22.851], [7.021, 8.8, 22.428], [4.89, 5.65, 17.083], [1.769, 1.799, 22.427], [2.364, 8.634, 18.408], [0.517, 5.302, 20.84], [9.814, 10.456, 19.223], [0.358, 8.803, 18.527], [4.734, 8.653, 17.231], [3.239, 1.803, 21.038], [8.491, 8.801, 21.038], [8.488, 5.302, 21.036], [5.984, 8.581, 18.809], [7.077, 6.96, 18.655], [4.294, 3.55, 15.364], [7.544, 6.361, 15.921], [8.167, 3.553, 22.854], [5.767, 1.793, 20.845], [3.211, 7.003, 17.545], [0.516, 1.793, 20.843], [5.844, 5.242, 15.343], [5.366, 6.719, 14.284], [7.019, 1.8, 22.429], [3.306, 10.363, 17.41], [5.661, 2.03, 14.603], [0.332, 5.378, 18.618], [0.058, 1.666, 18.388], [7.8, 10.487, 16.707], [4.354, 3.553, 21.331], [5.546, 1.946, 18.459], [2.916, 7.051, 22.852], [5.767, 8.799, 20.844], [3.774, 1.899, 17.423], [9.605, 0.052, 21.325], [7.019, 5.301, 22.429], [3.239, 8.802, 21.037], [0.476, 3.553, 22.796], [4.354, 7.053, 21.328], [5.727, 0.053, 22.8], [0.475, 0.052, 22.799], [1.951, 2.026, 14.779], [4.873, 8.605, 15.01], [6.842, 3.6, 18.159], [9.605, 7.052, 21.325], [6.319, 1.453, 16.463], [9.498, 5.224, 17.057], [2.48, 3.229, 15.873], [2.518, 6.764, 10.648], [4.365, 6.828, 11.423], [9.952, 6.991, 14.758], [1.565, 8.18, 8.376], [3.038, 0.602, 13.887], [6.714, 9.353, 15.492], [3.872, 10.411, 15.435], [6.99, 10.329, 18.451], [1.493, 0.479, 11.896], [2.882, 3.578, 18.613], [3.12, 7.55, 15.632], [8.546, 3.503, 17.408], [9.22, 6.924, 16.292], [1.441, 6.719, 15.264]]}, "structure_after_r2SCAN": {"cell_angstrom": [10.5, 10.5, 28.0], "elements": "O O O O Si O O Si O O O Si O O Si O O Si O O O O O O O O O O Si O Si O Si O O Si O Si O O O O Si O Si O O Si O O Si Si Si O O Si O O O O O Si Si O Si Si O Si Si Si O O O O O O O O O O O Hf Hf O Hf Hf O O O O O O O O O O O O O Hf O Hf O Hf O O O Hf O O O O Hf O O O O O Hf O Hf O Hf Hf Hf Hf Hf Hf Hf Hf O O O Hf Hf O O Hf O O O Hf O Hf O O Mo Li O O Li Li O O O O Li O Li Mo Li", "tags": "10111101010011110011001101001001100010001001010101010111000000010100100111211111222121211122212122222212121112221111221211211111212212222222111211111111111111111", "positions_angstrom": [[1.012, 1.871, 9.781], [8.316, 8.392, 5.324], [4.928, 3.976, 11.563], [10.467, 2.708, 12.011], [1.268, 1.996, 11.394], [8.714, 4.76, 12.074], [6.318, 6.711, 5.146], [4.157, 2.518, 11.488], [1.421, 1.264, 5.399], [6.56, 0.392, 10.402], [6.534, 1.057, 5.824], [5.37, 5.598, 5.837], [4.524, 9.332, 10.071], [4.448, 5.075, 9.369], [8.916, 8.806, 11.275], [2.566, 2.927, 11.501], [9.181, 1.003, 5.466], [1.27, 0.757, 8.696], [8.637, 10.246, 11.875], [7.93, 2.268, 11.46], [0.269, 9.429, 5.6], [5.67, 9.144, 5.632], [8.311, 7.49, 11.992], [2.989, 7.263, 8.977], [2.613, 5.385, 7.44], [6.699, 5.765, 10.706], [7.86, 4.992, 8.002], [8.038, 2.604, 7.182], [5.141, 5.386, 10.801], [3.978, 0.631, 5.6], [2.709, 4.539, 6.056], [9.17, 6.193, 9.927], [4.188, 8.401, 11.364], [3.137, 3.019, 6.353], [5.168, 0.045, 7.898], [8.206, 8.943, 8.224], [1.364, 9.795, 9.431], [0.126, 0.5, 5.983], [1.202, 4.577, 5.464], [2.591, 0.856, 7.77], [1.926, 2.956, 16.676], [9.595, 8.329, 7.646], [6.825, 8.054, 5.907], [4.812, 9.011, 12.665], [2.78, 1.459, 6.268], [4.338, 1.596, 10.088], [8.992, 4.563, 5.662], [8.187, 6.061, 11.253], [10.44, 6.802, 5.672], [6.754, 0.69, 13.241], [10.389, 5.257, 6.145], [1.35, 9.492, 11.059], [3.793, 6.082, 8.281], [10.526, 8.631, 11.29], [9.388, 3.65, 9.786], [7.368, 0.784, 11.799], [3.939, 5.173, 5.168], [8.042, 10.459, 7.659], [7.034, 8.044, 7.536], [0.086, 0.824, 7.595], [4.993, 6.322, 7.238], [9.786, 8.22, 6.03], [7.77, 4.099, 6.652], [8.283, 8.83, 9.787], [9.235, 4.966, 8.871], [5.161, 0.254, 9.583], [6.305, 4.276, 5.994], [5.329, 0.082, 6.275], [9.108, 3.331, 11.373], [7.97, 1.132, 6.547], [10.423, 5.112, 7.779], [2.519, 8.466, 11.474], [4.47, 1.671, 12.782], [2.986, 5.108, 17.73], [6.404, 6.759, 22.222], [10.635, 6.773, 18.693], [5.281, 3.311, 18.676], [10.611, 3.273, 18.572], [5.219, -0.193, 18.601], [2.107, 0.162, 17.121], [9.167, 1.508, 20.46], [2.447, 8.505, 21.849], [5.033, -0.244, 20.749], [9.851, 8.44, 16.486], [10.28, 3.258, 20.749], [6.633, 5.002, 18.218], [6.445, 5.002, 20.266], [1.747, 4.649, 14.257], [9.866, 1.271, 16.469], [5.202, 6.748, 18.666], [8.846, 6.754, 22.275], [3.594, -0.244, 22.273], [3.918, 5.006, 20.461], [6.79, 3.317, 14.238], [1.153, 6.758, 22.221], [1.398, 6.86, 16.576], [6.404, 3.255, 22.224], [1.196, 8.504, 20.264], [3.594, 3.255, 22.277], [2.446, 5.005, 21.849], [8.845, -0.245, 22.273], [7.699, 8.504, 21.85], [5.536, 5.358, 16.518], [2.447, 1.503, 21.849], [3.018, 8.428, 17.848], [1.195, 5.006, 20.262], [10.508, 10.167, 18.636], [1.019, 8.481, 18.017], [5.36, 8.426, 16.671], [3.917, 1.507, 20.46], [9.169, 8.505, 20.46], [9.166, 5.007, 20.459], [6.663, 8.305, 18.236], [7.749, 6.686, 18.029], [4.218, 3.418, 14.891], [8.182, 6.076, 15.316], [8.845, 3.257, 22.276], [6.445, 1.498, 20.267], [3.842, 6.776, 16.991], [1.194, 1.497, 20.265], [6.46, 5.139, 14.784], [6.03, 6.607, 13.638], [7.697, 1.504, 21.851], [4.019, 10.161, 16.956], [5.668, 1.712, 14.63], [1.055, 5.056, 18.042], [0.728, 1.403, 17.863], [8.495, 10.232, 16.169], [5.032, 3.257, 20.753], [6.366, 1.669, 18.006], [3.594, 6.755, 22.274], [6.445, 8.503, 20.266], [4.747, 1.622, 16.765], [10.283, -0.244, 20.748], [7.697, 5.005, 21.851], [3.917, 8.506, 20.459], [1.154, 3.258, 22.218], [5.032, 6.758, 20.75], [6.404, -0.243, 22.222], [1.153, -0.244, 22.221], [1.983, 1.79, 14.041], [5.522, 8.408, 14.502], [7.607, 3.346, 17.7], [10.283, 6.756, 20.747], [7.094, 1.18, 16.051], [10.185, 4.989, 16.474], [2.427, 3.209, 14.924], [2.448, 6.648, 10.672], [4.338, 6.748, 11.288], [10.543, 6.86, 14.233], [1.594, 8.189, 8.356], [3.368, 0.283, 13.497], [7.396, 9.009, 15.042], [4.511, 10.284, 14.963], [7.738, 10.007, 17.941], [1.497, 0.409, 11.826], [3.879, 3.363, 17.432], [3.802, 7.258, 15.058], [9.215, 3.202, 16.777], [9.838, 6.672, 15.77], [2.034, 6.585, 14.688]]}, "run_times": ["melt and quench of 2 cells with the learned potential PET-MAD, 64 runs (161 atoms): 2,026 to 5,312 s each on 4 vCPUs (AMD EPYC, Intel Xeon).", "r²SCAN relaxation, 128 runs (161 atoms): 101 to 1,311 s each on 16 vCPUs (AMD EPYC, Intel Xeon).", "HSE06 single point, 4 runs (161 atoms): 416 to 1,036 s each on 16 vCPUs (AMD EPYC, Intel Xeon)."]}